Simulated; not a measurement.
{"formula": "Bi2Ge2Te5", "space_group": "P-3m1", "property": "refractive index and optical absorption", "method": {"name": "r²SCAN with spin–orbit coupling, by independent particles, with the shift that would give HSE06's gap without the coupling, and without excitons, local fields or phonons", "program": "dft"}, "notes": ["Optical spectrum by independent particles, in the DFT code with r²SCAN and spin–orbit coupling, on the structure that r²SCAN+rVV10 relaxed, without excitons, local fields or phonons. Each transition is smeared by 0.1 eV, which limits how well an onset is placed.", "The remaining notes are on the crystal's structure and ground state.", "Without spin–orbit coupling, the gap in r²SCAN+rVV10 of a compound of Pb, Bi or Po can be far wider than the real one, as it is in PbTe and Bi₂Te₃.", "With spin–orbit coupling a gap in r²SCAN+rVV10 is usually too narrow, so it needn't be nearer the real one than the gap without."], "caution": "Some of these results are doubtful; see the notes after them.", "values": {"refractive_index_at_589_nm": null, "onset_of_direct_absorption_at_1_per_μm_eV": null}, "structure": {"cell": {"a": 4.303, "c": 17.429}, "sites": [["Bi", "2c", 0, 0, 0.3124], ["Ge", "2d", "1/3", "2/3", 0.0966], ["Te", "1a", 0, 0, 0], ["Te", "2d", "1/3", "2/3", 0.4133], ["Te", "2d", "1/3", "2/3", 0.8087]], "relaxed_in": "r²SCAN+rVV10", "starting_structure": "a calculated one from the Materials Project"}, "ground_state": {"method": "r²SCAN+rVV10", "program": "dft", "energy_above_hull_meV_per_atom": 35, "magnetic_order": "none"}, "notes_on_the_results": {"notes": ["Since the unshifted direct gap with the coupling is so narrow, none of the figures in these notes is given as a value.", "Every transition is moved up by 0.27 eV, which without the coupling would make the least direct gap 1.04 eV, as in HSE06. The coupling narrows r²SCAN's least direct gap by 0.74 eV, to 0.03 eV, which the shift makes 0.30 eV. It narrows r²SCAN's band gap by 0.72 eV, and the same change turns the 0.98 eV in HSE06 into 0.27 eV.", "Averaged over polarisations, absorption reaches 1 per μm (10⁴ cm⁻¹) at 0.30 eV, which is 0.03 eV above the band gap of 0.27 eV, and 10 per μm at 0.88 eV. At 589 nm (2.10 eV) it is 107 per μm.", "Some polarisation reaches 1 per μm at 0.30 eV, and at 0.66 eV all of them do, a spread of 0.37 eV. By axis, it is first reached at 0.30 eV across c and 0.66 eV along c.", "Up to 7 eV, the mean ε₂ has a peak of 64 at 1.7 eV.", "With the ions held, the mean permittivity is 59.43 in the static limit, for a long-wave index of 7.71 and a birefringence of 2.228. At 589 nm the mean refractive index is 4.43 (4.46 across c and 4.38 along c), with a birefringence of 0.076. That photon's energy lies above the direct gap, so the index there is the real part of a complex one, and can change fast with the wavelength. The mean index doesn't rise from 656 nm to 486, where it is 5.49 and 3.42, so it has no Abbe number.", "Sunlight (AM1.5G) offers 69.0 mA/cm² above the band gap of 0.27 eV, of which a film 500 nm thick on a mirror, with no reflection at its front, absorbs 68.7. With only the radiative loss of a perfect absorber with that gap, the film's efficiency would be 3.6%.", "Without the coupling, by the same functional and shift, absorption would reach 1 per μm at 1.07 eV, which is 0.09 eV above its band gap of 0.98 eV; the spread between polarisations would be 0.14 eV; at 589 nm the absorption would be 129 per μm and the index 6.03; the film's efficiency would be 28.7%.", "Local fields would lower the index and the absorption most for light polarised perpendicular to its layers. The shift exceeds the unshifted direct gap with the coupling, so the strength of the absorption near the edge is uncertain. With the coupling the unshifted direct gap is under 0.15 eV. In this sum one k-point at so narrow a gap stands for its whole cell of the mesh, or is missed, so the absorption near the edge and the permittivity can be out several times over."], "on_the_method": {"known_error": "Our tests don't cover a spectrum that fails its checks."}}, "run_times": {"this_property": ["r²SCAN single point, 2 runs (9 atoms): 9 s (36 k-points) and 11 s (225 k-points) on 4 vCPUs (AMD EPYC).", "r²SCAN single point with band energies, 3 runs (9 atoms, 98 k-points): from 12 s (bands at 23 k-points) to 23 s (bands at 71 k-points) on 4 vCPUs (AMD EPYC), summing to 51 s.", "HSE06 single point with band energies (9 atoms, 98 k-points, bands at 8 k-points): 44 s on 16 vCPUs (AMD EPYC).", "r²SCAN+SOC single point with band energies (9 atoms, 98 k-points, with a search for the band edges over many further k-points): 17 s on 16 vCPUs (AMD EPYC).", "r²SCAN+SOC ground state and band symmetries (9 atoms, 72 k-points): 44 s on 16 vCPUs (AMD EPYC).", "r²SCAN+SOC single point with independent-particle optics (9 atoms, 144 k-points, 3,888-point k-mesh for the optics, 100 empty bands): 37 min on 16 vCPUs (AMD EPYC).", "r²SCAN single point with independent-particle optics (9 atoms, 144 k-points, 3,888-point k-mesh for the optics, 50 empty bands): 2.4 min on 16 vCPUs (AMD EPYC).", "r²SCAN single point with independent-particle optics (9 atoms, 144 k-points, 50 empty bands): 4.0 min on 4 vCPUs (AMD EPYC).", "Together these used 11 vCPU-hours."]}}